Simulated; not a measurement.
{"title": "Selective deposition: H₂ [hydrogen] on what Ru(acac)₂(CO)₂ [bis(acetylacetonato)dicarbonylruthenium] leaves on TiN(111), with a full layer of O in the places of the next N, and H on one O in three", "notation": "A star marks what is bound to the surface. acac is acetylacetonato and CO is carbonyl. Where an atom is called the face's, it may be the fragment's.", "series": [{"series": "Selective deposition: H₂ [hydrogen] on what Ru(acac)₂(CO)₂ [bis(acetylacetonato)dicarbonylruthenium] leaves on each surface", "what_changes": "the surface"}, {"series": "Selective deposition: H₂ [hydrogen] on what each precursor leaves on TiN(111), with a full layer of O in the places of the next N, and H on one O in three", "what_changes": "the precursor"}, {"series": "Selective deposition: each co-reactant on what Ru(acac)₂(CO)₂ [bis(acetylacetonato)dicarbonylruthenium] leaves on TiN(111), with a full layer of O in the places of the next N, and H on one O in three", "what_changes": "the co-reactant"}], "method": {"slab": "The slab was cut from the bulk crystal, with 7 atomic layers, of which 4 are Ti. The lowest 3 are held at the bulk's places. A held layer of O covers its back. Its pattern was then repeated in a wider cell. It carries the product of the fastest first reaction that was found, O–H* + Ru(acac)₂(CO)₂ → O–Ru(acac)(CO)₂* + Hacac. For this record DFT relaxed all but the 84 held atoms of the slab's 214 (RuTi₈₄C₇H₁₃N₆₃O₄₆), in a periodic cell of 13.69 by 13.69 Å at 120° (1.62 nm²) that is 27.5 Å high.", "dft": "Plane-wave PAW DFT, with a cutoff of 540 eV (around which the plane waves fade out), a 3×3 mesh of k-points shifted from Γ by 0.5 and 0.5 of a step, Gaussian smearing of 0.2 eV and a dipole correction. Each gas is one molecule in a box, at the same cutoff. Structures were converged on r²SCAN+rVV10's own forces, to 0.03 eV/Å unless a doubt says otherwise, by our optimiser, in which a learned potential only chooses the next point. Each energy is then a single point with a search for lower electronic states, magnetic ones included. The values in optB88-vdW, rev-vdW-DF2 and RPBE are such single points on r²SCAN+rVV10's structures, and not those methods' own minima or saddles. RPBE has no dispersion term, so can put a state that dispersion binds, as it does a large adsorbed molecule, far too high.", "search_for_poses": "The bound state is the lowest unreacted one that the searches for reactions met, so only places near the reacting sites were tried.", "search_for_reactions": "The sorts of reaction were chosen by rule, from the molecule's groups and the face's sites. Each was searched with the potential PET-MAD (PET-MAD-S 1.6, learned from r²SCAN without spin), with D3(BJ) added, from many docked starts at a few sites of each kind, by climbing from half-made bonds and by driving them. DFT followed the likeliest paths of the likeliest sorts, going by their tops and by how firmly their products are held. A product is its own path's, and a lower one may lie at another site. A saddle has a negative curvature in DFT, and was followed down on both sides. No barrier was searched for between the gas, the bound state and a path's own start. A lower path, or another reaction altogether, may exist.", "warnings": "The optimiser's points go through the program's interface for dynamics, which can warn of a trajectory's energy whenever the search jumps to an unrelated structure. A real change of electronic state at a given structure shows against its single point, and is then listed as a doubt.", "states": "All of these are r²SCAN+rVV10's, unless a key names another method. An atom's number is its place in the cell, and a bonded neighbour is any atom within about 1.3 times the sum of the covalent radii, which at a saddle can be a mere contact. Energies count from the surface before the step, with any arriving gas far away. An imaginary wavenumber is from DFT's curvature along a direction that the optimiser's model gave, so its size is a lower limit. Atoms' moments are Hirshfeld's. Where a molecule has no bound empty level, its LUMO is a state of its box. A d band's centre is taken from 10 eV below the Fermi level to 5 eV above. The dipole is the whole cell's, and is positive where its positive end is on top. Lists of vibrations hold the other atoms still, and so can give a smaller imaginary one. Positions are those of the molecule and the atoms that hold it, with the vacuum along +z."}, "known_errors": ["This method's transition states missed our check against measurements: r²SCAN+rVV10 put 18 of 19, mostly of small molecules on silicon and metals, lower against the gas than experiments do, and was off by 0.38 eV on average (76% of their mean size, or 3.7 decades in a rate at 250 °C), and rev-vdW-DF2 by 0.30 eV (59%). A second check judged r²SCAN+rVV10's mean errors by pass marks that we fixed beforehand. Its measurements are mostly of small molecules, and its desorptions mostly of weakly bound ones, near 200 K. The 55 free-energy barriers to desorption from metals were 22% off, mostly too high, which passes, but is no better than guessing one value for all (rev-vdW-DF2 was 30% off, mostly too low, and misses). Without Au and Ag r²SCAN+rVV10's error is 32%, which would miss. The 31 on bare oxides and graphite were 18% off, which passes (rev-vdW-DF2 was 29% off, and misses). The 20 prefactors of desorption were 1.5 decades off, mostly too high, which only just passes, but is no better than guessing one value for all. The 16 free-energy barriers to a first reaction on metals were 26% off, mostly too low, which misses (rev-vdW-DF2 was 26% off, mostly too low, and misses). The 14 free-energy barriers to a layer's decomposition on metals were 51% off, mostly too high, which misses, and is no better than guessing one value for all (rev-vdW-DF2 was 50% off, and misses). The worst was four times too high, in a perfect layer that left its fragments no free site, and 3 more layers gave no value. The 10 chances that a precursor reacts at a collision were 4.2 decades off, too high in 8, which misses, and is no better than guessing one value for all (rev-vdW-DF2 was 4.0 decades off, too high in 8, and misses). About half of those references are our estimates from the dose that saturates a face, whereas the calculation is for its best site. The 12 chances that H₂ or CH₄ reacts at a collision with a metal were 1.6 decades off, too high in 12, which passes (rev-vdW-DF2 was 1.0 decades off, too high in 10, and passes). The 43 full layers' densities were 27% off, which misses. On metals the outcome was right for 42 of 43 molecules that react on heating, and 18 of 27 that leave whole, which misses. Another 5 of its slowest cases hadn't ended. No rate was checked for a precursor of Mo, Ru or Hf, on a native oxide, or for any precursor on a layer.", "In r²SCAN+rVV10, 39 bound states moved by 0.02 eV on average (1% of the binding), and by 0.2 eV at most. The tops of 34 fastest reactions moved by 0.11 eV (11% of the barrier): four were lower by 0.1 to 0.5 eV, and three were higher, the worst by 0.8 and 1.2 eV. Once a slower reaction's top fell by 0.5 eV, which made it the fastest. Both searches share their potentials and their rules for sites, so they can miss the same path.", "Outside the rates, energies are electronic ones, extrapolated to no smearing, with no zero-point, thermal or entropy terms and no spin–orbit coupling. They hold for this slab and coverage, and the slab's size wasn't varied for this case.", "The face is one ideal slab, without steps, defects or impurities other than any that its description names, and it carries one such molecule in each cell.", "These are calculated steps on ideal slabs, and no forecast of whether or where a film grows, even where the methods agree. A rule that we built on such steps called 22 of 50 published cases of selective deposition rightly (44%), where always saying “no selectivity” gets 25.", "Our oxidised TiN ends in a closed, ordered layer, in which each O is bonded to three Ti, with no terminal OH or open Ti. In r²SCAN+rVV10 at 250 °C, eight inhibitors reacted 3 to 26 decades more slowly on it than on our amorphous TiO₂, so a real, disordered oxide on TiN may be far more reactive."], "binding": {"value": {"quantity": "adsorption energy, which is negative where it binds. With its sign turned it's the barrier to desorption, if none lies in the way of adsorption", "eV": {"r²SCAN+rVV10": -0.06, "optB88-vdW": -0.06, "rev-vdW-DF2": -0.04, "RPBE": 0.07}, "agreement": "The slab's 3 methods with dispersion agree on the sign, and span 0.02 eV, about a value near zero. RPBE, without dispersion, has the opposite sign to r²SCAN+rVV10."}, "held_by": "no bond or hydrogen bond, going by distances", "shortest_distances_Å": {"its H to the face's Ru": 2.58}, "states": {"the surface alone": {"bonded_neighbours_Å": {"Ru196": "C211 1.84, C213 1.85, O203 2.12, O199 2.12, O173 2.34"}, "bader_charges_e": {"Ru196": 1.06}, "moments_muB": {"cell": 0.9, "Ru196": 0.84}, "work_function_eV": 3.93, "d_band_centres_from_the_fermi_level_eV": {"Ru196": -1.3}, "dipole_e_Å": 1.79}, "the free molecule": {"bonded_neighbours_Å": {"H215": "H216 0.74", "H216": "H215 0.74"}, "bader_charges_e": {"H215": 0.0, "H216": 0.0}, "homo_lumo_gap_eV": {"r²SCAN+rVV10": 10.91}}, "the bound molecule": {"bonded_neighbours_Å": {"Ru196": "C211 1.85, C213 1.85, O199 2.12, O203 2.12, O173 2.36", "H215": "H216 0.75", "H216": "H215 0.75"}, "bader_charges_e": {"Ru196": 1.07, "H215": -0.01, "H216": 0.0, "sum over the atoms from the gas": -0.01}, "moments_muB": {"cell": 0.9, "Ru196": 0.8, "H215": 0.03, "H216": 0.03}, "work_function_eV": 3.9, "dipole_e_Å": 1.82}}, "vibrations": {"method": "r²SCAN+rVV10, harmonic, with imaginary wavenumbers written as negative", "moving_atoms": "H2", "zero_point_energy_less_the_reactants_eV": 0.04, "wavenumbers_per_cm": [4259, 251, 243, 163, 121, 79]}, "positions_Å": "O173 5.87 6.77 15.31; Ru196 5.83 6.93 17.67; O199 7.68 5.90 17.73; O203 4.97 4.99 17.72; C211 4.21 7.80 17.87; C213 6.61 8.59 17.88; H215 5.79 6.49 20.21; H216 5.99 5.89 20.61"}, "reactions": [{"sort": "transfer of its hydrogen to the fragment's acac", "equation": "Ru(acac)(CO)₂* + H₂ → RuH(CO)₂* + Hacac", "reacting_bonds": {"where_the_path's_search_began": "at the grafted Ru, with the molecule's hydrogen going straight to the acac", "bonds_to_form": ["H216–O203", "Ru196–H215"], "bonds_to_break": ["H215–H216"], "bonds_free_to_break_or_stay": ["Ru196–O199", "Ru196–O203"]}, "outcome": "One saddle was found on the path.", "values": [{"quantity": "barrier, from the bound molecule to the highest saddle", "eV": {"r²SCAN+rVV10": 1.17, "optB88-vdW": 1.15, "rev-vdW-DF2": 1.03, "RPBE": 1.33}, "agreement": "The slab's 3 methods with dispersion span 0.14 eV, or 12% of r²SCAN+rVV10's value."}, {"quantity": "energy of the highest saddle, from the reactants apart", "eV": {"r²SCAN+rVV10": 1.11, "optB88-vdW": 1.09, "rev-vdW-DF2": 0.99, "RPBE": 1.4}, "agreement": "The slab's 3 methods with dispersion agree on the sign, and span 0.12 eV, or 11% of r²SCAN+rVV10's value. RPBE, without dispersion, has the same sign as r²SCAN+rVV10."}, {"quantity": "reaction energy with all the products on the surface, from the reactants apart", "eV": {"r²SCAN+rVV10": 0.56, "optB88-vdW": 0.61, "rev-vdW-DF2": 0.54, "RPBE": 0.79}, "agreement": "The slab's 3 methods with dispersion agree on the sign, and span 0.07 eV, or 12% of r²SCAN+rVV10's value. RPBE, without dispersion, has the same sign as r²SCAN+rVV10."}, {"quantity": "reaction energy with the by-product in the gas, from the reactants apart", "eV": {"r²SCAN+rVV10": 0.78, "optB88-vdW": 0.89, "rev-vdW-DF2": 0.55, "RPBE": -0.35}, "agreement": "The slab's 3 methods with dispersion agree on the sign, and span 0.34 eV, or 44% of r²SCAN+rVV10's value. RPBE, without dispersion, has the opposite sign to r²SCAN+rVV10."}, {"quantity": "desorption energy of the by-product, which includes the surface's relaxation afterwards, with no barrier searched for", "eV": {"r²SCAN+rVV10": 0.23, "optB88-vdW": 0.27, "rev-vdW-DF2": 0.01, "RPBE": -1.14}, "agreement": "The slab's 3 methods with dispersion agree on the sign, and span 0.26 eV, or 113% of r²SCAN+rVV10's value. RPBE, without dispersion, has the opposite sign to r²SCAN+rVV10."}], "states": [{"state": "the path's start", "is": "a minimum", "energy_eV": 0.19, "lengths_Å": {"H216–O203": 2.4, "Ru196–H215": 1.79, "H215–H216": 0.82, "Ru196–O199": 2.11, "Ru196–O203": 2.11}, "other_bonds_since_the_reactants": "Ru196–H216 formed"}, {"state": "the saddle", "is": "a saddle", "energy_eV": 1.11, "lengths_Å": {"H216–O203": 1.25, "Ru196–H215": 1.68, "H215–H216": 1.11, "Ru196–O199": 2.1, "Ru196–O203": 2.3}, "angles_deg": {"H215–H216–O203": 163, "Ru196–O203–H216": 50, "H216–H215–Ru196": 77, "O199–Ru196–H215": 86, "O203–Ru196–H215": 70}, "imaginary_wavenumber_per_cm": 1323, "bonded_neighbours_Å": {"Ru196": "H215 1.68, H216 1.78, C213 1.84, C211 1.87, O199 2.10, O173 2.14, O203 2.30", "O199": "C198 1.28, Ru196 2.10", "O203": "H216 1.25, C201 1.34, Ru196 2.30", "H215": "Ru196 1.68", "H216": "O203 1.25, Ru196 1.78"}, "bader_charges_e": {"Ru196": 1.15, "O199": -1.21, "O203": -1.16, "H215": -0.21, "H216": 0.39}, "work_function_eV": 3.18, "dipole_e_Å": 2.47}, {"state": "the path's end", "is": "a minimum", "energy_eV": 0.55, "lengths_Å": {"H216–O203": 0.97, "Ru196–H215": 1.57, "H215–H216": 2.77, "Ru196–O199": 2.09, "Ru196–O203": 2.23}, "bonded_neighbours_Å": {"Ru196": "H215 1.57, C213 1.82, C211 1.84, O199 2.09, O203 2.23, O173 2.31", "O199": "C198 1.30, Ru196 2.09", "O203": "H216 0.97, C201 1.42, Ru196 2.23", "H215": "Ru196 1.57", "H216": "O203 0.97"}, "bader_charges_e": {"Ru196": 1.06, "O199": -1.21, "O203": -1.16, "H215": -0.14, "H216": 0.61}, "moments_muB": {"cell": -0.7, "Ru196": -0.01, "O199": -0.06, "O203": -0.04, "H215": 0.0, "H216": -0.01}, "work_function_eV": 3.48, "dipole_e_Å": 2.19}, {"state": "the surface after the step", "is": "a minimum", "lengths_Å": {"Ru196–H215": 1.57}, "bonded_neighbours_Å": {"Ru196": "H215 1.57, C213 1.83, C211 1.83, O173 2.19, O164 2.19, O150 2.33", "H215": "Ru196 1.57"}, "bader_charges_e": {"Ru196": 1.05, "H215": -0.15}, "work_function_eV": 4.06, "dipole_e_Å": 1.68, "other_bonds_since_the_reactants": "O150–Ru196 and O164–Ru196 formed"}, {"state": "the leaving gas", "is": "a molecule of C₅H₈O₂", "lengths_Å": {"H216–O203": 1.03}, "bonded_neighbours_Å": {"O199": "C198 1.25", "O203": "H216 1.03, C201 1.31", "H216": "O203 1.03"}, "bader_charges_e": {"O199": -1.2, "O203": -1.2, "H216": 0.64}, "homo_lumo_gap_eV": {"r²SCAN+rVV10": 4.08}}], "vibrations_at_its_top": {"method": "r²SCAN+rVV10, harmonic, with imaginary wavenumbers written as negative", "moving_atoms": "C5H11O3", "zero_point_energy_less_the_reactants_eV": 0.09, "wavenumbers_per_cm": [3481, 3326, 3178, 3132, 3130, 3074, 3067, 3004, 2948, 1916, 1641, 1589, 1485, 1470, 1464, 1455, 1408, 1392, 1383, 1378, 1283, 1194, 1077, 1045, 1033, 1027, 1009, 951, 922, 895, 863, 828, 783, 743, 725, 705, 667, 633, 555, 528, 487, 419, 414, 411, 409, 272, 234, 204, 194, 179, 158, 137, 113, 109, 85, 46, -1325]}, "positions_Å": {"the saddle": "O173 5.87 6.79 15.39; Ru196 5.73 6.92 17.52; C197 9.12 4.22 18.27; C198 7.69 4.63 18.13; O199 7.49 5.78 17.62; C200 6.68 3.69 18.47; C201 5.33 3.78 18.29; C202 4.41 2.62 18.40; O203 4.68 4.92 17.99; H204 9.47 3.83 17.30; H205 9.24 3.43 19.02; H206 9.73 5.08 18.53; H207 7.04 2.73 18.82; H208 3.95 2.42 17.43; H209 4.95 1.72 18.71; H210 3.61 2.84 19.11; C211 4.15 7.91 17.63; C213 6.60 8.51 17.81; H215 5.62 6.70 19.18; H216 5.09 5.82 18.77", "the surface after the step": "O150 4.88 9.53 15.29; O164 3.02 7.36 15.32; O173 5.80 6.83 15.32; Ru196 4.55 7.81 16.82; C211 3.37 8.60 17.98; C213 5.93 8.11 17.98; H215 4.29 6.47 17.62"}}], "rates": {"about": "Rates are by transition-state theory, from each named method's energies on r²SCAN+rVV10's structures, with a value for each temperature. The spread is the range of the methods' logarithms. rev-vdW-DF2 and optB88-vdW are close kin, so their agreement shows little. Gases are ideal, with their translation, rigid rotation, symmetry number and spin. Calculated vibrations are r²SCAN+rVV10's harmonic ones, of the whole molecule and of the surface's light atoms that it engages. A small imaginary one counts as real, and any under 50 cm⁻¹ is raised to that. Every site is taken to cover 0.2 nm², to match the calculated one, to ignore its neighbours and to trap each molecule that strikes it while it's empty. Desorption follows from that by detailed balance. “At once” marks a constant over kT/h, about 10¹³ s⁻¹, where this theory fails and no spread is given. A reaction's rate is how fast an unreacted site is converted for good, if that were its only reaction. A product can fall back until its by-product leaves, or until a further step uses it up, which is assumed to take a second. Only the time that a site spends unreacted is counted, so a rate can exceed that step's. The rate includes the wait for a molecule, so it can't exceed the collisions, and methods that all reach that limit may still differ on the barrier. Tunnelling, other conformers and a weakly bound molecule's free gliding are left out, so the spread isn't the whole error. These are single steps on an ideal face, and not rates of growth.", "celsius": [150, 250, 350, 450], "log10_collisions_with_a_site_per_second": [5.3, 5.2, 5.2, 5.1], "the_whole_molecule": {"vibrations": "calculated", "entropy_of_adsorption_J_per_mol_K_at_250_C_and_1_bar": -70, "desorption": {"log10_prefactor_per_second_at_250_C": 12.6, "log10_rate_constant_per_second": {"r²SCAN+rVV10": [12.9, 12.9, 12.8, 12.8], "rev-vdW-DF2": ["at once", 13.0, 13.0, 12.9], "optB88-vdW": [12.9, 12.9, 12.8, 12.8], "spread": [null, 0.1, 0.2, 0.1]}}, "log10_share_of_sites_taken_if_it_did_not_react": {"r²SCAN+rVV10": [-7.7, -7.7, -7.7, -7.6], "rev-vdW-DF2": [-7.8, -7.8, -7.8, -7.7], "optB88-vdW": [-7.7, -7.7, -7.7, -7.6], "spread": [0.1, 0.1, 0.1, 0.1]}}, "reactions": [{"equation": "Ru(acac)(CO)₂* + H₂ → RuH(CO)₂* + Hacac", "vibrations": "calculated", "over_its_transition_state_from_the_bound_molecule": {"log10_prefactor_per_second_at_250_C": 10.2, "arrhenius_activation_energy_eV_at_250_C": {"r²SCAN+rVV10": 1.14, "rev-vdW-DF2": 1.0, "optB88-vdW": 1.12}, "log10_rate_constant_per_second": {"r²SCAN+rVV10": [-3.4, -0.8, 1.0, 2.2], "rev-vdW-DF2": [-1.7, 0.6, 2.1, 3.2], "optB88-vdW": [-3.1, -0.6, 1.2, 2.4], "spread": [1.7, 1.4, 1.1, 1.0]}}, "log10_reverse_rate_constant_per_second": {"r²SCAN+rVV10": [7.6, 8.6, 9.3, 9.8], "rev-vdW-DF2": [8.9, 9.7, 10.2, 10.6], "optB88-vdW": [8.5, 9.4, 9.9, 10.4], "spread": [1.3, 1.1, 0.9, 0.8]}, "desorption_of_its_by_product": "at once", "log10_chance_that_a_colliding_molecule_reacts_before_it_leaves": {"r²SCAN+rVV10": [-16.3, -13.7, -11.9, -10.5], "rev-vdW-DF2": [-14.8, -12.4, -10.8, -9.6], "optB88-vdW": [-16.0, -13.4, -11.7, -10.4], "spread": [1.5, 1.3, 1.1, 0.9]}, "log10_rate_per_site_per_second": {"r²SCAN+rVV10": [-11.1, -8.5, -6.7, -5.4], "rev-vdW-DF2": [-9.5, -7.2, -5.6, -4.5], "optB88-vdW": [-10.8, -8.2, -6.5, -5.2], "spread": [1.6, 1.3, 1.1, 0.9]}}]}, "run_times": ["r²SCAN+rVV10 relaxation, with the learned potential PET-MAD choosing the steps, 4 runs (214 to 216 atoms): 956 to 2,017 s each on 60 vCPUs (AMD EPYC).", "r²SCAN+rVV10 single point, with a search for lower electronic states, 7 runs (214 to 216 atoms): 557 to 972 s each on 60 vCPUs (AMD EPYC).", "r²SCAN+rVV10 relaxation of a molecule in the DFT code, with the learned potential PET-MAD choosing the steps, 2 runs (2 to 15 atoms): 13 to 92 s each on 8 vCPUs (AMD EPYC, Intel Xeon).", "r²SCAN+rVV10 single point of a molecule in the DFT code, with a search for lower electronic states, 2 runs (2 to 15 atoms): 18 to 97 s each on 8 vCPUs (AMD EPYC, Intel Xeon).", "search for the step's paths with the learned potential PET-MAD and D3(BJ) (216 atoms): 3,608 s on 16 vCPUs (AMD EPYC).", "r²SCAN+rVV10 search for saddles and their ends in the DFT code, with the learned potential PET-MAD choosing the steps (216 atoms): 5,632 s on 60 vCPUs (AMD EPYC).", "r²SCAN+rVV10 relaxation, with the learned potential PET-MAD choosing the steps (201 atoms): 1,154 s on 32 vCPUs (AMD EPYC).", "r²SCAN+rVV10 single point, with a search for lower electronic states (201 atoms): 2,197 s on 32 vCPUs (Intel Xeon).", "anneals by molecular dynamics, and relaxations with a learned potential, and not DFT (201 atoms): 63 s on one shared H100.", "rev-vdW-DF2 single point of a molecule in the DFT code, with a search for lower electronic states, 2 runs (2 to 15 atoms): 10 to 20 s each on 8 vCPUs (AMD EPYC).", "optB88-vdW single point of a molecule in the DFT code, with a search for lower electronic states, 2 runs (2 to 15 atoms): 10 to 20 s each on 8 vCPUs (AMD EPYC).", "RPBE single point of a molecule in the DFT code, with a search for lower electronic states, 2 runs (2 to 15 atoms): 6 to 11 s each on 8 vCPUs (AMD EPYC).", "rev-vdW-DF2 single point, with a search for lower electronic states (214 atoms): 596 s on 60 vCPUs (AMD EPYC).", "optB88-vdW single point, with a search for lower electronic states (214 atoms): 563 s on 60 vCPUs (AMD EPYC).", "RPBE single point, with a search for lower electronic states (214 atoms): 510 s on 60 vCPUs (AMD EPYC).", "rev-vdW-DF2 single points on 4 structures in the DFT code, with a search for lower electronic states (216 atoms): 2,954 s on 60 vCPUs (AMD EPYC).", "optB88-vdW single points on 4 structures in the DFT code, with a search for lower electronic states (216 atoms): 3,021 s on 60 vCPUs (AMD EPYC).", "RPBE single points on 4 structures in the DFT code, with a search for lower electronic states (216 atoms): 2,703 s on 60 vCPUs (Intel Xeon).", "r²SCAN+rVV10 force constants by finite differences in the DFT code, 10 runs (214 to 216 atoms): 1,761 to 11,011 s each on 60 vCPUs (AMD EPYC).", "r²SCAN+rVV10 force constants by finite differences in the DFT code, 2 runs (2 to 15 atoms): 25 to 415 s each on 8 vCPUs (AMD EPYC).", "r²SCAN+rVV10 force constants by finite differences in the DFT code (201 atoms): 595 s on 32 vCPUs (AMD EPYC)."]}